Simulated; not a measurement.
{"formula": "As2SeS2", "space_group": "R-3m", "property": "Seebeck coefficient against doping and temperature", "of": {"carriers": "electrons"}, "method": {"name": "Boltzmann equation at a constant relaxation time, on r²SCAN's bands with spin–orbit coupling and without rVV10", "program": "The DFT code and BoltzTraP2 26.3.1", "known_error": "In our tests on 18 doped crystals with gaps under 1 eV in r²SCAN, it missed 76 measured coefficients by 24 μV/K in the median, and nine in ten by under 100. Our checks add no k-points between the lines that a note describes, so a value can occasionally be off by several times what they show, above all where many bands cross near an edge, as in a supercell."}, "notes": ["Each mass is that of one parabolic band with as many electrons and the same conductivity or Seebeck coefficient. Those are of the electrons alone, and count the undoped crystal's own among them.", "The values without an axis are for grains of all orientations side by side.", "While one sign of carrier conducts, the coefficient depends on how the relaxation time changes with energy, and not on its length. The second set of values has scattering in proportion to the density of states, which in doped crystals missed measurements by more, nearly always falling short, and sometimes had the wrong sign.", "Doping only moves the Fermi level in the static crystal's bands, which is crude at 10²¹ per cm³. Phonon drag and polarons are left out, and whether the crystal can be so doped or so heated isn't calculated."], "caution": "Some of these results are doubtful; see the notes after them.", "values": {"net_doping_per_cm3": [1e+18, 1e+19, 1e+20, 1e+21], "seebeck_coefficient_microvolt_per_K": {"300 K": [-451, -265, -114, -71], "600 K": [-576, -381, -202, -120], "900 K": [-294, -456, -285, -157]}, "seebeck_coefficient_with_scattering_by_density_of_states_microvolt_per_K": {"300 K": [-347, -162, -40, -7], "600 K": [-471, -277, -107, -33], "900 K": [-415, -348, -169, -59]}, "seebeck_coefficient_by_axis_microvolt_per_K": {"a": {"300 K": [-449, -262, -112, -68], "600 K": [-572, -378, -198, -117], "900 K": [-348, -454, -280, -154]}, "c": {"300 K": [-526, -340, -160, -98], "600 K": [-639, -453, -263, -151], "900 K": [95, -479, -345, -182]}}, "conductivity_over_relaxation_time_1e18_per_ohm_m_s": {"300 K": [0.096, 0.93, 7.6, 38], "600 K": [0.068, 0.67, 5.9, 42], "900 K": [0.14, 0.56, 5.1, 43]}, "conductivity_over_relaxation_time_by_axis_1e18_per_ohm_m_s": {"a": {"300 K": [0.14, 1.3, 11, 52], "600 K": [0.097, 0.95, 8.4, 56], "900 K": [0.18, 0.77, 7.1, 58]}, "c": {"300 K": [0.008, 0.084, 1.1, 11], "600 K": [0.01, 0.1, 1.1, 13], "900 K": [0.049, 0.12, 1.2, 14]}}, "undoped_seebeck_coefficient_microvolt_per_K": {"600 K": null, "900 K": null}, "undoped_seebeck_coefficient_with_scattering_by_density_of_states_microvolt_per_K": {"600 K": -590, "900 K": -373}, "undoped_seebeck_coefficient_by_axis_microvolt_per_K": {"a": {"600 K": -303, "900 K": -188}, "c": {"600 K": 566, "900 K": 303}}, "undoped_conductivity_over_relaxation_time_1e18_per_ohm_m_s": {"600 K": 0.0042, "900 K": 0.12}, "undoped_conductivity_over_relaxation_time_by_axis_1e18_per_ohm_m_s": {"a": {"600 K": 0.0054, "900 K": 0.15}, "c": {"600 K": 0.0019, "900 K": 0.054}}, "undoped_carriers_of_each_sign_per_cm3": {"600 K": 3.9e+16, "900 K": 1.3e+18}, "fermi_level_above_the_conduction_band_bottom_eV": {"300 K": [-0.06, 0.0, 0.09, 0.29], "600 K": [-0.2, -0.08, 0.05, 0.27], "900 K": [-0.33, -0.2, -0.01, 0.24]}, "conductivity_mass_in_electron_masses": {"300 K": [0.29, 0.3, 0.37, 0.73], "600 K": [0.42, 0.42, 0.47, 0.67], "900 K": [0.52, 0.52, 0.55, 0.66]}, "seebeck_mass_in_electron_masses": {"300 K": [0.72, 0.77, 0.91, 2.4], "600 K": [0.96, 0.97, 1.1, 2.3], "900 K": [1.3, 1.3, 1.4, 2.2]}, "highest_power_factor_over_relaxation_time_1e10_W_per_m_K2_s": {"300 K": 19, "600 K": 61, "900 K": 110}, "doping_at_that_power_factor_per_cm3": {"300 K": 1e+21, "600 K": 1e+21, "900 K": 1e+21}, "seebeck_coefficient_at_that_power_factor_microvolt_per_K": {"300 K": -71, "600 K": -120, "900 K": -157}, "with_a_coefficient_of_at_least_100_microvolt_per_K": {"highest_power_factor_over_relaxation_time_1e10_W_per_m_K2_s": {"300 K": 10}, "doping_at_that_power_factor_per_cm3": {"300 K": 7e+19}, "seebeck_coefficient_at_that_power_factor_microvolt_per_K": {"300 K": -140}}, "gap_of_these_bands_eV": 0.84}, "structure": {"cell": {"a": 3.665, "c": 27.463}, "sites": [["As", "6c", 0, 0, 0.3988], ["Se", "3a", 0, 0, 0], ["S", "6c", 0, 0, 0.2194]], "relaxed_in": "r²SCAN+rVV10", "starting_structure": "a calculated one from the Alexandria database"}, "ground_state": {"method": "r²SCAN+rVV10", "program": "dft", "energy_above_hull_meV_per_atom": 119, "magnetic_order": "none"}, "notes_on_the_results": {"notes": ["The undoped crystal's own electrons and holes change the coefficient by 10 μV/K or more up to 10¹⁹ per cm³ at 900 K, and the second set's often at heavier doping and lower temperature too. Those values hang on the gap, and on giving electrons and holes the same relaxation time. r²SCAN usually makes a gap too narrow. HSE06 gives these bands a gap of 1.16 eV.", "The bands have a gap of 0.84 eV, against a gap of 0.90 eV without spin–orbit coupling.", "Within 0.3 eV of their bottom, the conduction bands have minima at Γ (one valley), at a point near k = (0, 0.09, 1.23) (6 valleys, 0.07 eV higher), at the zone-boundary point k = (0.5, 0, 0.5) (3 valleys, 0.25 eV higher) and at a point near k = (0.11, 0.11, 0) (6 valleys, 0.28 eV higher). Here k is in the reciprocal axes of the conventional cell. Valleys with a barrier of under 15 meV between them count as one. Where two bands cross, the interpolation can make the crossing look like a valley.", "The sums count the calculated bands' states within 1.2 eV of the band edges, with BoltzTraP2's limit on the Fermi function's argument (fd._FD_XMAX) set to 60. For the second set, our script finds the mean squared velocity at each energy in bins of 0.005 meV, on up to eight randomly shifted k-meshes.", "BoltzTraP2 interpolated the bands from 1,038 k-points that symmetry leaves distinct, and misses further points near the edges by about 1 meV. The crystal's lattice planes lie up to 9.2 Å apart, so each k-point near a band edge was put on a line of 12 across the zone, at right angles to those planes. As a check, the sums were repeated with lines of half as many, and with a Fourier series that is smoother from one line to the next, each time with other random shifts. That changes the given tables of Seebeck coefficients and conductivities by 5% or less, with a coefficient's size taken as at least 86 μV/K and at most 500. Any that it changes by over 5%, or doesn't give, is null, as is an axis's coefficient wherever its conductivity is. So is any mass or power factor that rests on one, or itself changes by over 10%, or whose best doping isn't settled.", "The undoped values hang on the gap, and the coefficient above all on the assumption that electrons and holes have the same relaxation time. At 600 K they hold only for a perfect crystal, since a real one's defects can outnumber so few carriers. At 300 K so few carriers cross the gap that they aren't given.", "The highest power factor is sought among the dopings of 10¹⁷ to 10²¹ per cm³ that give the coefficient the carriers' own sign, and leave the Fermi level within 0.5 eV of the gap. At 300, 600 and 900 K it is still rising at one of those limits. At 300 K its coefficient is under 100 μV/K in size, so the carriers' own conduction of heat would leave a poor thermoelectric.", "The remaining notes are on the crystal's structure and ground state.", "The crystal lies 119 meV per atom above another structure of this formula, one from our own calculations in space group P2_1/c.", "At its size, the gap in r²SCAN+rVV10 is typically 20 to 40% too narrow, by our tests, and can be under half the real one."]}, "run_times": {"this_property": ["r²SCAN single point, 2 runs (5 atoms): 5 s (100 k-points) and 8 s (432 k-points) on 4 vCPUs (AMD EPYC).", "r²SCAN single point with band energies, 4 runs (5 atoms, 338 k-points): from 6 s (bands at 24 k-points) to 12 s (bands at 127 k-points) on 4 vCPUs (AMD EPYC), summing to 34 s.", "r²SCAN+SOC single point with band energies, 3 runs (5 atoms, 242 k-points): from 12 s (bands at 49 k-points) to 19 s (bands at 175 k-points) on 16 vCPUs (Intel Xeon), summing to 49 s.", "r²SCAN+SOC single point with band energies, 3 runs (5 atoms, 242 k-points): from 85 s (bands at 197 k-points) to 2.5 min (bands at 198 k-points) on 4 vCPUs (Intel Xeon), summing to 5.5 min.", "BoltzTraP2, band interpolation and Boltzmann transport, 3 runs (5 atoms, 6 bands): from 20 s (866 irreducible k-points) to 27 s (1,038 irreducible k-points) on 4 vCPUs (AMD EPYC), summing to 69 s.", "BoltzTraP2, band interpolation and search for valleys (5 atoms, 6 bands, 452 irreducible k-points): 5 s on 4 vCPUs (AMD EPYC).", "Together these used 43 vCPU-minutes."]}}